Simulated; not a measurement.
{"formula": "Rb2In2Sb3", "space_group": "P2_1/c", "property": "electric field gradients and quadrupole couplings", "method": {"name": "r²SCAN+rVV10", "program": "dft", "known_error": "In our tests on 74 crystals, 83 quadrupole couplings of various elements lay typically 10% from the measured ones, and within 25% four times in five, though small ones can be far off."}, "notes": ["The gradients are for atoms at rest. Vzz is the tensor's principal value of largest size. A coupling is the size of eQVzz/h, for the isotope's tabulated quadrupole moment Q (Stone, IAEA, INDC(NDS)-0833, 2021). A site's number counts its element's sites in the structure's order.", "Spin–orbit coupling is left out, which can move the gradients at and beside In and Sb. In our tests it moved some heavy elements' by next to nothing, and Bi's in Bi₂Se₃ by over half.", "The remaining notes are on the crystal's structure and ground state.", "Without spin–orbit coupling, a narrow gap in r²SCAN+rVV10 of a compound of Sb, Te, Hg or Tl can be too wide as well as too narrow."], "caution": "Some of these results are doubtful; see the notes after them.", "values": {"sites": {"Rb1": {"Vzz_1e21_V_per_m2": -4.72, "asymmetry": 0.2, "isotope": "87Rb", "quadrupole_coupling_size_MHz": 15.2, "highest_NQR_line_MHz": 7.66}, "Rb2": {"Vzz_1e21_V_per_m2": -2.72, "asymmetry": 1.0, "isotope": "87Rb", "quadrupole_coupling_size_MHz": 8.77, "highest_NQR_line_MHz": 5.06}, "Rb3": {"Vzz_1e21_V_per_m2": -3.02, "asymmetry": 0.97, "isotope": "87Rb", "quadrupole_coupling_size_MHz": 9.74, "highest_NQR_line_MHz": 5.59}, "Rb4": {"Vzz_1e21_V_per_m2": 2.7, "asymmetry": 0.54, "isotope": "87Rb", "quadrupole_coupling_size_MHz": 8.73, "highest_NQR_line_MHz": 4.57}, "In1": {"Vzz_1e21_V_per_m2": -2.27, "asymmetry": 0.88, "isotope": "115In", "quadrupole_coupling_size_MHz": 42.3, "highest_NQR_line_MHz": 6.59}, "In2": {"Vzz_1e21_V_per_m2": 5.23, "asymmetry": 0.75, "isotope": "115In", "quadrupole_coupling_size_MHz": 97.7, "highest_NQR_line_MHz": 15.5}, "In3": {"Vzz_1e21_V_per_m2": -3.3, "asymmetry": 0.88, "isotope": "115In", "quadrupole_coupling_size_MHz": 61.7, "highest_NQR_line_MHz": 9.61}, "In4": {"Vzz_1e21_V_per_m2": 3.28, "asymmetry": 0.71, "isotope": "115In", "quadrupole_coupling_size_MHz": 61.1, "highest_NQR_line_MHz": 9.76}, "Sb1": {"Vzz_1e21_V_per_m2": -13.0, "asymmetry": 0.67, "Vzz_axis": "at 60° to its shortest bond (to In)", "isotope": "121Sb", "quadrupole_coupling_size_MHz": 170, "highest_NQR_line_MHz": 47.6}, "Sb2": {"Vzz_1e21_V_per_m2": -7.05, "asymmetry": 0.82, "Vzz_axis": "at 52° to its shortest bond (to In)", "isotope": "121Sb", "quadrupole_coupling_size_MHz": 92.5, "highest_NQR_line_MHz": 25.2}, "Sb3": {"Vzz_1e21_V_per_m2": 28.1, "asymmetry": 0.44, "Vzz_axis": "towards a neighbouring Sb", "isotope": "121Sb", "quadrupole_coupling_size_MHz": 369, "highest_NQR_line_MHz": 107}, "Sb4": {"Vzz_1e21_V_per_m2": 29.9, "asymmetry": 0.23, "Vzz_axis": "towards a neighbouring Sb", "isotope": "121Sb", "quadrupole_coupling_size_MHz": 392, "highest_NQR_line_MHz": 116}, "Sb5": {"Vzz_1e21_V_per_m2": -6.94, "asymmetry": 0.69, "Vzz_axis": "at 36° to its shortest bond (to In)", "isotope": "121Sb", "quadrupole_coupling_size_MHz": 91.1, "highest_NQR_line_MHz": 25.4}, "Sb6": {"Vzz_1e21_V_per_m2": -14.9, "asymmetry": 0.27, "Vzz_axis": "at 64° to its shortest bond (to In)", "isotope": "121Sb", "quadrupole_coupling_size_MHz": 196, "highest_NQR_line_MHz": 58.0}}}, "structure": {"cell": {"a": 15.621, "b": 7.576, "c": 17.319, "beta": 90.65}, "sites": [["Rb", "4e", 0.0566, 0.0526, 0.1007], ["Rb", "4e", 0.1536, 0.5427, 0.0218], ["Rb", "4e", 0.3586, 0.0272, 0.008], ["Rb", "4e", 0.4237, 0.533, 0.1106], ["In", "4e", 0.0933, 0.7377, 0.2599], ["In", "4e", 0.1842, 0.2209, 0.3315], ["In", "4e", 0.3186, 0.7357, 0.3236], ["In", "4e", 0.4071, 0.2123, 0.2706], ["Sb", "4e", 0.0228, 0.0386, 0.3382], ["Sb", "4e", 0.1707, 0.5653, 0.3917], ["Sb", "4e", 0.2481, 0.6658, 0.6749], ["Sb", "4e", 0.2517, 0.2129, 0.1789], ["Sb", "4e", 0.3366, 0.0551, 0.4062], ["Sb", "4e", 0.4749, 0.5374, 0.3288]], "relaxed_in": "r²SCAN+rVV10", "starting_structure": "a measured one from the Crystallography Open Database"}, "ground_state": {"method": "r²SCAN+rVV10", "program": "dft", "energy_above_hull_meV_per_atom": 0, "magnetic_order": "none"}, "notes_on_the_results": {"notes": ["By Löwdin's projections, Sb3's p orbital along the axis of Vzz holds 0.99 electrons, and the two across it 1.36 each on average; Sb4's p orbital along the axis of Vzz holds 0.99 electrons, and the two across it 1.35 each on average; Sb6's p orbital along the axis of Vzz holds 1.47 electrons, and the two across it 1.17 each on average. These counts move charge from anions to cations, so they compare only between sites with like neighbours, and to about 0.03 electron. In our tests such counts followed large changes of a gradient, but not always those of about 10%.", "Where the asymmetry is near 1, Vzz's sign and axis say little."]}, "run_times": {"this_property": ["r²SCAN+rVV10 single point with electric field gradients (56 atoms, 24 k-points): 2.3 min on 16 vCPUs (Intel Xeon).", "r²SCAN+rVV10 single point (56 atoms, 24 k-points): 2.9 min on 16 vCPUs (Intel Xeon).", "Together these used 82 vCPU-minutes."]}}